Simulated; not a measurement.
{"formula": "Fe13Si2", "space_group": "P-1", "property": "magnetic moments under pressure", "method": {"name": "r²SCAN, from cells of slightly less and more volume with the shape and atoms relaxed, at 0 K", "program": "dft", "known_error": "In our tests of r²SCAN on three strongly magnetic metals, the net moment's fall with pressure was within 12% of the measured one in two of them, but three times too small in YFe₂, and in 29 crystals whose d ln m/d ln V was 1 or more, another meta-GGA found no magnetic order in half, and typically differed by a factor of two in the rest."}, "notes": ["The remaining notes are on the crystal's structure and ground state.", "r²SCAN puts the magnetic metals Cr, Fe and Co too low in energy beside many of their compounds, so one that has been made can seem unstable, most of all where that element is among its competing phases.", "r²SCAN can give a metal moments that are too large, or that the real one lacks, and can choose the wrong order."], "structure": {"cell": {"a": 4.66, "b": 6.386, "c": 6.41, "alpha": 66.38, "beta": 83.25, "gamma": 82.84}, "sites": [["Fe", "1a", 0, 0, 0], ["Fe", "2i", 0.0657, 0.7406, 0.3975], ["Fe", "2i", 0.1975, 0.2053, 0.1948], ["Fe", "2i", 0.2679, 0.9252, 0.6033], ["Fe", "2i", 0.3344, 0.6635, 0.0027], ["Fe", "2i", 0.3852, 0.401, 0.4038], ["Fe", "2i", 0.4684, 0.1318, 0.8007], ["Si", "2i", 0.1437, 0.4694, 0.7848]], "relaxed_in": "r²SCAN", "starting_structure": "a calculated one from the Alexandria database"}, "values": {"log_moment_slope_with_log_volume": 0.8, "hydrostatic_bulk_modulus_GPa": 166}, "ground_state": {"method": "r²SCAN", "program": "dft", "energy_above_hull_meV_per_atom": 11, "magnetic_order": "ferromagnetic"}, "notes_on_the_results": {"notes": ["With 2% less and more volume (steps of 0.02 in ln V), and the shape and atoms relaxed, in the same magnetic order, the pressure changes by +3.44 and −3.20 GPa, which is a bulk modulus of 166 GPa. Each 1% of volume changes a by 0.30%, b by 0.36% and c by 0.34%, and the angles too.", "The integral of the spin density's size, which is 2.43 μB per atom, changes by −1.66% when squeezed and by +1.54% when stretched, so d ln m/d ln V is 0.80. The net moment changes by −0.516 and +0.476 μB per formula unit.", "The remaining notes are on the crystal's structure and ground state.", "The crystal lies 11 meV per atom above another structure of this formula, one built by analogy with a form of Fe₁₃Co₂, in space group C2/m."]}, "run_times": {"this_property": ["r²SCAN relaxation in a fixed cell, 11 runs (15 atoms, 539 k-points, spin-polarised): from 71 s (2 steps) to 5.0 min (4 steps) on 16 vCPUs, summing to 27 min."]}}